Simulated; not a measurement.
{"material": "monolayer GaTe on Ti₃C₂Cl₂", "family": "contacts to monolayer semiconductors", "design": {"channel": "GaTe", "contact": "Ti3C2Cl2", "face": null}, "system": "monolayer GaTe on Ti₃C₂Cl₂", "channel": "GaTe", "contact": "Ti₃C₂Cl₂", "contact_structure": "chlorine-ended MXene", "contact_face": "(0001)", "method": "One unstrained sheet on a slab of the contact, relaxed in r²SCAN+rVV10 by our DFT code, with 0.1 eV of Gaussian smearing, from a structure that the learned potential PET-MAD had chosen and relaxed. The free sheet's HSE06 band edges, with spin–orbit shifts from r²SCAN in VASP, are placed by the electrostatic potential at the sheet's innermost atoms. The values are the cells' weighted mean.", "check_against_measurements": {"summary": "Against published spectra of 18 monolayers on clean conductors (such as those of Bruix et al.), hole barriers were 0.20 eV off (root mean square, and 0.64 at worst), and the change from one channel to another 0.13 eV off, while three monolayer transistors' electron barriers (Xing et al. and Liu et al.) were 0.16 to 0.63 eV under the calculated ones. The change from one contact to another is much less sure: in those spectra it was 0.23 eV off, no better than predicting no change (0.20), and in devices, mostly of thicker flakes that were calculated as one sheet, it was 0.34 eV off against 0.42, a gain that rests on one laboratory's series, with only 5 of 14 large calculated changes measured at half their size or more. One more measured contact gave no result, as its relaxation didn't settle. A later comparison, with one spectrum each of MoSSe, WSSe, PtTe₂, phosphorene, arsenene and PbI₂ (such as that of Sakano et al.), was worse: their hole barriers were 0.38 eV off (0.73 for phosphorene), and a change of channel 0.41 eV, against 0.73 for predicting none. Beyond those, only the dichalcogenides of Mo and W, PtSe₂, InSe and GaSe were compared. The other properties, the metallic compounds and most of the other contacts weren't.", "properties": {"electron barrier": {"bar": "missed, with an error of 0.23 eV in a change of contact in spectra, against 0.20 for predicting no change, though it met the bar in devices and, over all the spectra, for a change of channel", "least_change_taken_as_resolved": "0.45 eV"}, "hole barrier": {"bar": "missed, with an error of 0.23 eV in a change of contact in spectra, against 0.20 for predicting no change, though it met the bar in devices and, over all the spectra, for a change of channel", "least_change_taken_as_resolved": "0.45 eV"}}, "failed": {"a barrier's change between two contacts, against spectra": "an error in a change of 0.23 eV, against a bar of 0.40 and 0.20 for predicting no change, though it beat that against devices"}}, "limits": "This is an ideal, clean and static contact to an undoped sheet, unlike a metal that is evaporated straight onto one. The free sheet's edges are moved rigidly, which leaves out the contact's screening of the gap and the mixing of their states. Barriers read from transistors can be far lower. Only pure Fe, Co and Ni have spin, and no charge density wave is looked for, though a contact's free top layer can relax into one. The sheet can shift one thin slab's work function by up to about 0.3 eV.", "definitions": "The electron barrier is the sheet's conduction edge less the Fermi level, and the hole barrier the Fermi level less its valence edge. The spacing is between the two facing planes of atoms. The work of separation parts the two without letting either relax.", "free_sheet": {"structure": "GaSe type", "lattice_A": [4.064, 4.064], "ionisation_energy_eV": 5.626, "electron_affinity_eV": 3.504}, "values": {"electron_barrier_eV": 1.075, "hole_barrier_eV": 1.048, "work_function_of_slab_underside_eV": 4.532, "vacuum_level_change_on_adding_sheet_eV": 0.051, "rigid_work_of_separation_J_per_m2": 0.216, "spacing_between_outer_planes_A": 3.616}, "cells": [{"contact_thickness": "1 layer", "contact_strains": [-0.0319, -0.0319], "area_A2": 57.21, "weight": 0.358, "values": {"electron_barrier_eV": 0.881, "hole_barrier_eV": 1.241, "work_function_of_slab_underside_eV": 4.325, "vacuum_level_change_on_adding_sheet_eV": 0.064, "rigid_work_of_separation_J_per_m2": 0.225, "spacing_between_outer_planes_A": 3.612}, "largest_force_eV_per_A": 0.011, "structure_from_learned_potential": {"cell_A": [[8.128, 0.0, 0.0], [-4.064, 7.039, 0.0], [0.0, 0.0, 30.721]], "symbols": ["Ga", "Ga", "Te", "Te", "Ga", "Ga", "Te", "Te", "Ga", "Ga", "Te", "Te", "Ga", "Ga", "Te", "Te", "Cl", "Cl", "Cl", "Cl", "Cl", "Cl", "Cl", "Ti", "Ti", "Ti", "Ti", "Ti", "Ti", "Ti", "C", "C", "C", "C", "C", "C", "C", "Ti", "Ti", "Ti", "Ti", "Ti", "Ti", "Ti", "C", "C", "C", "C", "C", "C", "C", "Ti", "Ti", "Ti", "Ti", "Ti", "Ti", "Ti", "Cl", "Cl", "Cl", "Cl", "Cl", "Cl", "Cl"], "positions_A": [[-0.277, 0.87, 22.444], [-0.274, 0.871, 20.018], [-0.28, 3.217, 23.714], [-0.289, 3.217, 18.75], [-2.316, 4.39, 22.444], [-2.319, 4.387, 20.018], [-2.312, 6.734, 23.721], [-2.31, 6.731, 18.747], [3.784, 0.864, 22.445], [3.786, 0.858, 20.018], [3.782, 3.212, 23.714], [3.786, 3.199, 18.75], [1.752, 4.387, 22.438], [1.752, 4.384, 20.01], [1.756, 6.732, 23.714], [1.764, 6.736, 18.75], [-0.005, 0.001, 15.211], [2.906, 1.007, 15.211], [0.588, 3.014, 15.189], [-1.743, 5.022, 15.211], [5.804, 2.01, 15.213], [3.479, 4.029, 15.188], [1.154, 6.026, 15.189], [2.903, 5.701, 13.466], [-2.322, 6.704, 13.475], [-0.581, 1.676, 13.47], [5.227, 3.688, 13.47], [4.644, 0.673, 13.47], [2.324, 2.681, 13.465], [-0.001, 4.692, 13.466], [6.386, 0.336, 12.397], [1.161, 1.338, 12.399], [-1.161, 3.349, 12.397], [4.647, 5.363, 12.399], [4.066, 2.346, 12.397], [1.742, 4.357, 12.395], [-0.581, 6.369, 12.399], [0.0, 0.002, 11.1], [2.902, 1.007, 11.1], [0.58, 3.017, 11.099], [-1.742, 5.03, 11.1], [5.805, 2.013, 11.099], [3.484, 4.024, 11.099], [1.16, 6.036, 11.099], [2.903, 5.698, 9.804], [-2.322, 6.704, 9.804], [-0.58, 1.676, 9.804], [5.225, 3.687, 9.804], [4.644, 0.67, 9.804], [2.322, 2.681, 9.804], [0.0, 4.692, 9.804], [6.386, 0.335, 8.727], [1.161, 1.341, 8.727], [-1.161, 3.352, 8.727], [4.644, 5.363, 8.727], [4.064, 2.346, 8.727], [1.742, 4.357, 8.727], [-0.58, 6.368, 8.727], [0.0, 0.0, 7.0], [2.903, 1.006, 7.0], [0.58, 3.017, 7.0], [-1.742, 5.028, 7.0], [5.806, 2.011, 7.0], [3.483, 4.022, 7.0], [1.161, 6.033, 7.0]]}, "structure_after_dft": {"cell_A": [[8.128, 0.0, 0.0], [-4.064, 7.039, 0.0], [0.0, 0.0, 30.721]], "symbols": ["Ga", "Ga", "Te", "Te", "Ga", "Ga", "Te", "Te", "Ga", "Ga", "Te", "Te", "Ga", "Ga", "Te", "Te", "Cl", "Cl", "Cl", "Cl", "Cl", "Cl", "Cl", "Ti", "Ti", "Ti", "Ti", "Ti", "Ti", "Ti", "C", "C", "C", "C", "C", "C", "C", "Ti", "Ti", "Ti", "Ti", "Ti", "Ti", "Ti", "C", "C", "C", "C", "C", "C", "C", "Ti", "Ti", "Ti", "Ti", "Ti", "Ti", "Ti", "Cl", "Cl", "Cl", "Cl", "Cl", "Cl", "Cl"], "positions_A": [[-0.276, 0.867, 22.452], [-0.273, 0.87, 20.026], [-0.283, 3.215, 23.708], [-0.291, 3.218, 18.768], [-2.318, 4.388, 22.453], [-2.321, 4.39, 20.027], [-2.314, 6.731, 23.719], [-2.314, 6.73, 18.754], [3.781, 0.859, 22.452], [3.782, 0.855, 20.026], [3.78, 3.208, 23.708], [3.782, 3.2, 18.768], [1.75, 4.384, 22.446], [1.751, 4.385, 20.019], [1.754, 6.73, 23.708], [1.76, 6.736, 18.767], [-0.002, 0.001, 15.159], [2.905, 1.008, 15.159], [0.587, 3.016, 15.142], [-1.741, 5.025, 15.16], [5.806, 2.011, 15.163], [3.481, 4.028, 15.142], [1.157, 6.029, 15.143], [2.903, 5.699, 13.423], [-2.322, 6.704, 13.43], [-0.58, 1.676, 13.426], [5.226, 3.687, 13.426], [4.645, 0.671, 13.426], [2.323, 2.682, 13.423], [-0.0, 4.692, 13.423], [6.385, 0.336, 12.371], [1.161, 1.34, 12.372], [-1.161, 3.351, 12.371], [4.646, 5.364, 12.372], [4.066, 2.347, 12.371], [1.742, 4.358, 12.368], [-0.581, 6.37, 12.372], [0.001, 0.0, 11.091], [2.903, 1.006, 11.091], [0.581, 3.016, 11.09], [-1.742, 5.028, 11.091], [5.806, 2.011, 11.091], [3.484, 4.022, 11.09], [1.161, 6.034, 11.09], [2.903, 5.698, 9.81], [-2.322, 6.704, 9.81], [-0.58, 1.676, 9.81], [5.225, 3.687, 9.81], [4.644, 0.67, 9.81], [2.322, 2.681, 9.81], [0.0, 4.692, 9.81], [6.386, 0.335, 8.756], [1.161, 1.341, 8.756], [-1.161, 3.352, 8.756], [4.644, 5.363, 8.756], [4.064, 2.346, 8.756], [1.742, 4.357, 8.756], [-0.58, 6.368, 8.756], [0.0, 0.0, 7.029], [2.903, 1.006, 7.029], [0.58, 3.017, 7.029], [-1.742, 5.028, 7.029], [5.806, 2.011, 7.029], [3.483, 4.022, 7.029], [1.161, 6.033, 7.029]]}}, {"contact_thickness": "1 layer", "contact_strains": [0.0178, 0.0178], "area_A2": 171.63, "weight": 0.642, "values": {"electron_barrier_eV": 1.183, "hole_barrier_eV": 0.94, "work_function_of_slab_underside_eV": 4.647, "vacuum_level_change_on_adding_sheet_eV": 0.044, "rigid_work_of_separation_J_per_m2": 0.211, "spacing_between_outer_planes_A": 3.619}, "largest_force_eV_per_A": 0.009, "structure_from_learned_potential": {"cell_A": [[-0.0, 14.078, 0.0], [-12.192, -7.039, 0.0], [0.0, 0.0, 30.489]], "symbols": ["Ga", "Ga", "Te", "Te", "Ga", "Ga", "Te", "Te", "Ga", "Ga", "Te", "Te", "Ga", "Ga", "Te", "Te", "Ga", "Ga", "Te", "Te", "Ga", "Ga", "Te", "Te", "Ga", "Ga", "Te", "Te", "Ga", "Ga", "Te", "Te", "Ga", "Ga", "Te", "Te", "Ga", "Ga", "Te", "Te", "Ga", "Ga", "Te", "Te", "Ga", "Ga", "Te", "Te", "Cl", "Cl", "Cl", "Cl", "Cl", "Cl", "Cl", "Cl", "Cl", "Cl", "Cl", "Cl", "Cl", "Cl", "Cl", "Cl", "Cl", "Cl", "Cl", "Ti", "Ti", "Ti", "Ti", "Ti", "Ti", "Ti", "Ti", "Ti", "Ti", "Ti", "Ti", "Ti", "Ti", "Ti", "Ti", "Ti", "Ti", "Ti", "C", "C", "C", "C", "C", "C", "C", "C", "C", "C", "C", "C", "C", "C", "C", "C", "C", "C", "C", "Ti", "Ti", "Ti", "Ti", "Ti", "Ti", "Ti", "Ti", "Ti", "Ti", "Ti", "Ti", "Ti", "Ti", "Ti", "Ti", "Ti", "Ti", "Ti", "C", "C", "C", "C", "C", "C", "C", "C", "C", "C", "C", "C", "C", "C", "C", "C", "C", "C", "C", "Ti", "Ti", "Ti", "Ti", "Ti", "Ti", "Ti", "Ti", "Ti", "Ti", "Ti", "Ti", "Ti", "Ti", "Ti", "Ti", "Ti", "Ti", "Ti", "Cl", "Cl", "Cl", "Cl", "Cl", "Cl", "Cl", "Cl", "Cl", "Cl", "Cl", "Cl", "Cl", "Cl", "Cl", "Cl", "Cl", "Cl", "Cl"], "positions_A": [[-15.31, -2.273, 22.208], [-15.308, -2.273, 19.78], [-15.312, 0.073, 23.485], [-15.312, 0.068, 18.513], [-11.246, -2.272, 22.213], [-11.244, -2.274, 19.786], [-11.245, 0.074, 23.486], [-11.242, 0.068, 18.515], [-13.28, 1.242, 22.212], [-13.279, 1.234, 19.786], [-13.277, 3.593, 23.478], [-13.277, 3.579, 18.526], [-15.312, 4.767, 22.207], [-15.313, 4.764, 19.781], [-15.31, 7.116, 23.477], [-15.305, 7.121, 18.529], [-9.217, 1.249, 22.209], [-9.215, 1.248, 19.781], [-9.214, 3.594, 23.484], [-9.206, 3.588, 18.507], [-11.244, 4.766, 22.205], [-11.239, 4.76, 19.777], [-11.244, 7.112, 23.48], [-11.236, 7.111, 18.519], [-13.275, 8.29, 22.211], [-13.27, 8.293, 19.784], [-13.278, 10.635, 23.487], [-13.27, 10.637, 18.512], [-5.155, 1.25, 22.207], [-5.155, 1.254, 19.78], [-5.151, 3.596, 23.482], [-5.147, 3.599, 18.512], [-7.184, 4.768, 22.208], [-7.182, 4.767, 19.78], [-7.183, 7.113, 23.484], [-7.185, 7.11, 18.508], [-9.212, 8.29, 22.208], [-9.21, 8.288, 19.78], [-9.216, 10.632, 23.489], [-9.217, 10.633, 18.509], [-5.152, 8.284, 22.208], [-5.156, 8.279, 19.78], [-5.153, 10.632, 23.479], [-5.165, 10.631, 18.527], [-7.189, 11.809, 22.213], [-7.195, 11.809, 19.786], [-7.184, 14.155, 23.485], [-7.186, 14.155, 18.515], [-10.92, -4.08, 14.954], [-7.693, -3.711, 14.95], [-9.624, -1.115, 14.957], [-11.555, 1.492, 14.947], [-6.41, -0.753, 14.938], [-8.347, 1.848, 14.955], [-10.281, 4.452, 14.947], [-3.214, -0.38, 14.916], [-5.138, 2.208, 14.948], [-7.065, 4.814, 14.961], [-8.992, 7.411, 14.955], [-0.018, -0.002, 14.93], [-1.94, 2.584, 14.943], [-3.852, 5.184, 14.955], [-5.768, 7.782, 14.953], [-0.648, 5.56, 14.953], [-2.564, 8.161, 14.936], [-4.482, 10.743, 14.923], [-1.291, 11.121, 14.918], [-0.218, 1.853, 13.251], [-9.199, -4.817, 13.258], [-11.123, -2.223, 13.26], [-0.855, 7.411, 13.253], [-7.914, -1.855, 13.255], [-9.839, 0.74, 13.258], [-11.764, 3.336, 13.248], [-4.705, -1.484, 13.24], [-6.631, 1.109, 13.254], [-8.557, 3.705, 13.259], [-10.483, 6.299, 13.253], [-1.499, 12.967, 13.238], [-3.425, 1.481, 13.247], [-5.349, 4.074, 13.26], [-7.273, 6.668, 13.261], [-2.141, 4.446, 13.256], [-4.064, 7.039, 13.255], [-5.988, 9.63, 13.251], [-2.78, 10.003, 13.24], [-0.428, 3.705, 12.238], [-9.412, -2.966, 12.24], [-11.335, -0.373, 12.239], [-1.067, 9.258, 12.23], [-8.129, -0.003, 12.238], [-10.051, 2.591, 12.237], [-11.976, 5.186, 12.23], [-4.922, 0.37, 12.23], [-6.846, 2.962, 12.24], [-8.769, 5.555, 12.239], [-10.695, -5.928, 12.236], [-1.712, 0.742, 12.229], [-3.638, 3.334, 12.237], [-5.562, 5.925, 12.24], [-7.488, 8.517, 12.238], [-2.353, 6.296, 12.237], [-4.279, 8.887, 12.232], [-6.205, -2.597, 12.232], [-2.995, 11.852, 12.224], [-10.909, -4.073, 10.973], [-7.702, -3.705, 10.972], [-9.626, -1.111, 10.973], [-11.549, 1.482, 10.971], [-6.42, -0.74, 10.969], [-8.343, 1.854, 10.973], [-10.266, 4.447, 10.971], [-3.21, -0.368, 10.965], [-5.136, 2.225, 10.971], [-7.059, 4.817, 10.974], [-8.983, 7.41, 10.973], [0.0, 0.002, 10.968], [-1.926, 2.596, 10.97], [-3.852, 5.187, 10.973], [-5.777, 7.779, 10.972], [-0.642, 5.558, 10.973], [-2.567, 8.149, 10.969], [-4.494, 10.743, 10.966], [-1.283, 11.114, 10.965], [-0.214, 1.852, 9.707], [-9.197, -4.816, 9.707], [-11.122, -2.223, 9.707], [-0.856, 7.409, 9.707], [-7.914, -1.852, 9.707], [-9.839, 0.741, 9.707], [-11.764, 3.334, 9.707], [-4.706, -1.482, 9.707], [-6.63, 1.111, 9.707], [-8.556, 3.705, 9.707], [-10.48, 6.298, 9.707], [-1.497, 12.966, 9.707], [-3.422, 1.482, 9.707], [-5.347, 4.075, 9.707], [-7.272, 6.668, 9.707], [-2.139, 4.446, 9.707], [-4.064, 7.039, 9.707], [-5.989, 9.632, 9.707], [-2.78, 10.002, 9.707], [-0.428, 3.705, 8.683], [-9.411, -2.964, 8.683], [-11.336, -0.37, 8.683], [-1.069, 9.262, 8.683], [-8.128, 0.0, 8.683], [-10.053, 2.593, 8.683], [-11.978, 5.186, 8.683], [-4.919, 0.37, 8.683], [-6.844, 2.964, 8.683], [-8.769, 5.557, 8.683], [-10.694, -5.927, 8.683], [-1.711, 0.741, 8.683], [-3.636, 3.334, 8.683], [-5.561, 5.927, 8.683], [-7.486, 8.521, 8.683], [-2.353, 6.298, 8.683], [-4.278, 8.891, 8.683], [-6.203, -2.593, 8.683], [-2.994, 11.855, 8.683], [-10.908, -4.075, 7.0], [-7.7, -3.705, 7.0], [-9.625, -1.111, 7.0], [-11.55, 1.482, 7.0], [-6.417, -0.741, 7.0], [-8.342, 1.852, 7.0], [-10.267, 4.446, 7.0], [-3.208, -0.37, 7.0], [-5.133, 2.223, 7.0], [-7.058, 4.816, 7.0], [-8.983, 7.409, 7.0], [0.0, 0.0, 7.0], [-1.925, 2.593, 7.0], [-3.85, 5.186, 7.0], [-5.775, 7.78, 7.0], [-0.642, 5.557, 7.0], [-2.567, 8.15, 7.0], [-4.492, 10.743, 7.0], [-1.283, 11.114, 7.0]]}, "structure_after_dft": {"cell_A": [[-0.0, 14.078, 0.0], [-12.192, -7.039, 0.0], [0.0, 0.0, 30.489]], "symbols": ["Ga", "Ga", "Te", "Te", "Ga", "Ga", "Te", "Te", "Ga", "Ga", "Te", "Te", "Ga", "Ga", "Te", "Te", "Ga", "Ga", "Te", "Te", "Ga", "Ga", "Te", "Te", "Ga", "Ga", "Te", "Te", "Ga", "Ga", "Te", "Te", "Ga", "Ga", "Te", "Te", "Ga", "Ga", "Te", "Te", "Ga", "Ga", "Te", "Te", "Ga", "Ga", "Te", "Te", "Cl", "Cl", "Cl", "Cl", "Cl", "Cl", "Cl", "Cl", "Cl", "Cl", "Cl", "Cl", "Cl", "Cl", "Cl", "Cl", "Cl", "Cl", "Cl", "Ti", "Ti", "Ti", "Ti", "Ti", "Ti", "Ti", "Ti", "Ti", "Ti", "Ti", "Ti", "Ti", "Ti", "Ti", "Ti", "Ti", "Ti", "Ti", "C", "C", "C", "C", "C", "C", "C", "C", "C", "C", "C", "C", "C", "C", "C", "C", "C", "C", "C", "Ti", "Ti", "Ti", "Ti", "Ti", "Ti", "Ti", "Ti", "Ti", "Ti", "Ti", "Ti", "Ti", "Ti", "Ti", "Ti", "Ti", "Ti", "Ti", "C", "C", "C", "C", "C", "C", "C", "C", "C", "C", "C", "C", "C", "C", "C", "C", "C", "C", "C", "Ti", "Ti", "Ti", "Ti", "Ti", "Ti", "Ti", "Ti", "Ti", "Ti", "Ti", "Ti", "Ti", "Ti", "Ti", "Ti", "Ti", "Ti", "Ti", "Cl", "Cl", "Cl", "Cl", "Cl", "Cl", "Cl", "Cl", "Cl", "Cl", "Cl", "Cl", "Cl", "Cl", "Cl", "Cl", "Cl", "Cl", "Cl"], "positions_A": [[-15.312, -2.276, 22.216], [-15.312, -2.277, 19.789], [-15.314, 0.07, 23.477], [-15.316, 0.067, 18.528], [-11.247, -2.274, 22.217], [-11.246, -2.274, 19.79], [-11.248, 0.07, 23.48], [-11.248, 0.068, 18.523], [-13.28, 1.238, 22.218], [-13.28, 1.232, 19.792], [-13.279, 3.589, 23.472], [-13.278, 3.584, 18.547], [-15.314, 4.764, 22.22], [-15.315, 4.764, 19.795], [-15.312, 7.114, 23.471], [-15.31, 7.118, 18.548], [-9.22, 1.246, 22.216], [-9.221, 1.246, 19.79], [-9.214, 3.591, 23.478], [-9.212, 3.588, 18.523], [-11.244, 4.764, 22.217], [-11.238, 4.763, 19.792], [-11.245, 7.111, 23.475], [-11.239, 7.111, 18.534], [-13.275, 8.288, 22.218], [-13.27, 8.292, 19.792], [-13.279, 10.633, 23.479], [-13.276, 10.635, 18.525], [-5.156, 1.25, 22.217], [-5.159, 1.256, 19.791], [-5.153, 3.595, 23.478], [-5.152, 3.598, 18.522], [-7.185, 4.766, 22.215], [-7.184, 4.766, 19.787], [-7.186, 7.11, 23.479], [-7.187, 7.109, 18.519], [-9.213, 8.287, 22.216], [-9.209, 8.288, 19.789], [-9.218, 10.63, 23.48], [-9.219, 10.633, 18.522], [-5.155, 8.28, 22.216], [-5.158, 8.276, 19.79], [-5.157, 10.629, 23.473], [-5.162, 10.63, 18.542], [-7.19, 11.806, 22.218], [-7.195, 11.809, 19.791], [-7.186, 14.152, 23.477], [-7.189, 14.156, 18.53], [-10.913, -4.078, 14.92], [-7.692, -3.706, 14.915], [-9.621, -1.112, 14.923], [-11.551, 1.492, 14.913], [-6.408, -0.749, 14.904], [-8.341, 1.851, 14.921], [-10.275, 4.452, 14.912], [-3.209, -0.378, 14.887], [-5.132, 2.212, 14.913], [-7.059, 4.816, 14.927], [-8.987, 7.411, 14.921], [-0.012, -0.001, 14.899], [-1.932, 2.585, 14.91], [-3.848, 5.186, 14.923], [-5.767, 7.784, 14.918], [-0.643, 5.56, 14.922], [-2.562, 8.161, 14.906], [-4.482, 10.745, 14.892], [-1.286, 11.122, 14.888], [-0.216, 1.852, 13.23], [-9.198, -4.816, 13.236], [-11.122, -2.222, 13.237], [-0.854, 7.411, 13.232], [-7.913, -1.854, 13.232], [-9.838, 0.741, 13.236], [-11.764, 3.336, 13.226], [-4.705, -1.483, 13.219], [-6.63, 1.11, 13.232], [-8.555, 3.705, 13.237], [-10.482, 6.299, 13.23], [-1.498, 12.967, 13.217], [-3.423, 1.481, 13.225], [-5.347, 4.075, 13.237], [-7.272, 6.668, 13.238], [-2.139, 4.446, 13.235], [-4.063, 7.04, 13.234], [-5.987, 9.632, 13.229], [-2.779, 10.004, 13.22], [-0.428, 3.707, 12.227], [-9.412, -2.964, 12.228], [-11.334, -0.371, 12.228], [-1.067, 9.261, 12.22], [-8.128, -0.001, 12.226], [-10.05, 2.593, 12.226], [-11.975, 5.188, 12.218], [-4.921, 0.372, 12.219], [-6.844, 2.965, 12.228], [-8.768, 5.557, 12.228], [-10.694, -5.926, 12.225], [-1.712, 0.744, 12.217], [-3.637, 3.337, 12.226], [-5.561, 5.927, 12.229], [-7.487, 8.519, 12.227], [-2.352, 6.298, 12.227], [-4.278, 8.889, 12.221], [-6.205, -2.595, 12.22], [-2.994, 11.854, 12.212], [-10.908, -4.074, 10.967], [-7.701, -3.706, 10.966], [-9.625, -1.112, 10.968], [-11.548, 1.481, 10.966], [-6.418, -0.741, 10.964], [-8.341, 1.853, 10.967], [-10.264, 4.446, 10.966], [-3.209, -0.369, 10.96], [-5.134, 2.224, 10.966], [-7.058, 4.816, 10.969], [-8.982, 7.409, 10.967], [0.002, 0.002, 10.963], [-1.925, 2.595, 10.965], [-3.85, 5.187, 10.968], [-5.775, 7.778, 10.967], [-0.641, 5.557, 10.968], [-2.566, 8.148, 10.964], [-4.493, 10.742, 10.961], [-1.282, 11.113, 10.96], [-0.214, 1.852, 9.706], [-9.197, -4.816, 9.706], [-11.122, -2.223, 9.706], [-0.856, 7.409, 9.706], [-7.914, -1.852, 9.706], [-9.839, 0.741, 9.706], [-11.764, 3.334, 9.706], [-4.706, -1.482, 9.706], [-6.63, 1.111, 9.706], [-8.556, 3.705, 9.706], [-10.48, 6.298, 9.706], [-1.497, 12.966, 9.706], [-3.422, 1.482, 9.706], [-5.347, 4.075, 9.706], [-7.272, 6.668, 9.706], [-2.139, 4.446, 9.706], [-4.064, 7.039, 9.706], [-5.989, 9.632, 9.706], [-2.78, 10.002, 9.706], [-0.428, 3.705, 8.7], [-9.411, -2.964, 8.7], [-11.336, -0.37, 8.7], [-1.069, 9.262, 8.7], [-8.128, 0.0, 8.7], [-10.053, 2.593, 8.7], [-11.978, 5.186, 8.7], [-4.919, 0.37, 8.7], [-6.844, 2.964, 8.7], [-8.769, 5.557, 8.7], [-10.694, -5.927, 8.7], [-1.711, 0.741, 8.7], [-3.636, 3.334, 8.7], [-5.561, 5.927, 8.7], [-7.486, 8.521, 8.7], [-2.353, 6.298, 8.7], [-4.278, 8.891, 8.7], [-6.203, -2.593, 8.7], [-2.994, 11.855, 8.7], [-10.908, -4.075, 7.018], [-7.7, -3.705, 7.018], [-9.625, -1.111, 7.018], [-11.55, 1.482, 7.018], [-6.417, -0.741, 7.018], [-8.342, 1.852, 7.018], [-10.267, 4.446, 7.018], [-3.208, -0.37, 7.018], [-5.133, 2.223, 7.018], [-7.058, 4.816, 7.018], [-8.983, 7.409, 7.018], [0.0, 0.0, 7.018], [-1.925, 2.593, 7.018], [-3.85, 5.186, 7.018], [-5.775, 7.78, 7.018], [-0.642, 5.557, 7.018], [-2.567, 8.15, 7.018], [-4.492, 10.743, 7.018], [-1.283, 11.114, 7.018]]}}], "run_times": ["starting structure from the learned potential PET-MAD, 2 runs (65 to 181 atoms): 35 to 51 s each on 16 vCPUs (AMD EPYC).", "r²SCAN+rVV10 relaxation in our DFT code (65 atoms): 190 s on 16 vCPUs (AMD EPYC).", "r²SCAN+rVV10 single point in our DFT code (65 atoms): 201 s on 16 vCPUs (AMD EPYC).", "r²SCAN+rVV10 single points on the whole and its two parts in our DFT code (65 atoms): 82 s on 16 vCPUs (AMD EPYC).", "r²SCAN+rVV10 relaxation in our DFT code (181 atoms): 725 s on 60 vCPUs (AMD EPYC).", "r²SCAN+rVV10 single point in our DFT code (181 atoms): 381 s on 60 vCPUs (AMD EPYC).", "r²SCAN+rVV10 single points on the whole and its two parts in our DFT code (181 atoms): 647 s on 60 vCPUs (AMD EPYC)."]}